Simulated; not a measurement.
{"formula": "CaGe3Br8", "space_group": "R-3m", "property": "relaxed structure and formation energy", "method": {"name": "r²SCAN+rVV10", "program": "dft", "known_error": "On layered crystals in our tests, it missed measured formation enthalpies by 0.08 eV per atom and volumes by 1.9% on average. Its competing phases and elements may have used any of our builds. Put on one zero, their energies agreed within 0.13 meV per atom in nine of ten, but about one magnetic run in fifty ended in another state."}, "notes": ["A learned potential took the relaxation's first steps, and DFT finished it. No distortion of lower symmetry was looked for, except any that an order of spins or orbitals brings, so the crystal may be unstable against one.", "The hull is built from a list of measured and predicted phases of these elements, in the same method. Most of those were relaxed by a learned potential and then loosely by DFT, which in a few left the potential's cell as it was.", "A label such as Br1 counts that element's sites, in the structure's order.", "The formation energy is relative to fcc Ca, diamond Ge and solid Br₂.", "The gap of a halide in r²SCAN+rVV10 is typically 25 to 35% too narrow, by our tests."], "structure": {"cell": {"a": 8.112, "c": 18.955}, "sites": [["Ca", "3a", 0, 0, 0], ["Ge", "9e", 0.5, 0, 0], ["Br", "6c", 0, 0, 0.2493], ["Br", "18h", 0.1634, 0.8366, 0.5827]], "relaxed_in": "r²SCAN+rVV10", "before_relaxation": {"source": "a calculated one from the Alexandria database", "space_group": "C2/m", "cell": {"a": 14.298, "b": 8.261, "c": 8.523, "beta": 124.75}, "sites": [["Ca", "2a", 0, 0, 0], ["Ge", "2b", 0, 0.5, 0], ["Ge", "4e", 0.25, 0.25, 0], ["Br", "4i", 0.2472, 0, 0.2271], ["Br", "4i", 0.2563, 0, 0.7736], ["Br", "8j", 0.0077, 0.2549, 0.7728]]}}, "values": {"formation_energy_eV_per_atom": -0.983, "energy_above_hull_meV_per_atom": 14, "cohesive_energy_eV_per_atom": 3.17, "band_gap_eV": 2.61, "gap_is_direct": false, "least_direct_gap_eV": 2.84, "density_g_per_cm3": 4.14, "volume_Å3_per_atom": 30.0, "magnetic_order": "none", "dimensions_of_bonding": 2, "is_polar": false, "nearest_neighbours_Å": {"Ge–Br": 2.81, "Ca–Br": 2.87}, "neighbours": {"Ca": "6 Br at 2.87 Å [CaBr₆ octahedron]", "Ge": "6 Br (4 at 2.81 and 2 at 2.83 Å) [GeBr₆ octahedron]", "Br1": "3 Ge at 2.83 Å", "Br2": "2 Ge at 2.81 Å and 1 Ca at 2.87 Å"}, "lowest_mixture_of_other_formulas": [{"formula": "GeBr2", "space_group": "P2_1/c", "share_of_atoms": 0.75, "formation_energy_eV_per_atom": -0.563, "structure_is_from": "the Materials Project"}, {"formula": "CaBr2", "space_group": "R-3m", "share_of_atoms": 0.25, "formation_energy_eV_per_atom": -2.298, "structure_is_from": "Alexandria"}], "energy_above_that_mixture_meV_per_atom": 14}, "notes_on_the_results": {"notes": ["The crystal's relaxation began in space group C2/m with 12 atoms in the primitive cell, and ended within 0.03 Å of the higher symmetry of space group R-3m.", "Through its 6 Br, Ca shares edges with 6 Ge. Through its 6 Br, Ge shares edges with 2 Ca and 4 Ge.", "The strongest bonds, judged by their lengths, form layers, and the shortest contact between those is Br–Br at 3.89 Å.", "The CaBr₂ in the mixture lies 7 meV per atom below a measured form, which is in space group Pnnm (COD 4031227).", "No other structure of this formula was found to lie lower.", "No moments survive from a start with parallel spins.", "The band gap is indirect, from the zone-boundary point k = (0, 0.5, 1) to the zone-boundary point k = (0, 0, 1.5). The least direct gap lies at the zone-boundary point k = (0, 0, 1.5). Here k is in the reciprocal axes of the conventional cell."]}, "run_times": {"relaxation_and_ground_state": ["The learned potential PET-MAD, first guess at the structure, which DFT may not use (12 atoms): 26 s on 4 vCPUs (Intel Xeon).", "r²SCAN+rVV10 single point (12 atoms, 3×3×3 k-mesh, spin-polarised): 23 s on 4 vCPUs (Intel Xeon).", "r²SCAN+rVV10 relaxation, 2 runs (12 atoms): 11 s (3×3×3 k-mesh, 6 steps) and 13 s (120 k-points, 2 steps) on 16 vCPUs (Intel Xeon).", "r²SCAN+rVV10 single point with band energies, 2 runs (12 atoms, 3×3×3 k-mesh): 6 s (bands at 47 k-points) and 7 s (bands at 74 k-points) on 16 vCPUs.", "Together these used 13 vCPU-minutes."]}}